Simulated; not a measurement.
{"formula": "MgSb2O6", "space_group": "P4_2/mnm", "property": "Bader charges", "method": {"name": "r²SCAN, with Bader's analysis of the density", "program": "our DFT code", "known_error": "In our tests on over 100 crystals, our DFT code's and VASP's mean charges of an element differed by 0.01 e in the median, and by about 0.3 e at most, in perchlorates, where our DFT code's match a calculation with all the electrons."}, "notes": ["A Bader charge is not an oxidation state: in a salt it's usually smaller, and in an alloy it also counts how the atoms share the space.", "Our own script averages the atoms' charges, and gives any maximum of the density on a bond between two like atoms of a non-metal or metalloid to those atoms.", "The values leave out spin–orbit coupling.", "The remaining notes are on the crystal's structure and ground state.", "The gap in r²SCAN is typically 20 to 30% too narrow, by our tests."], "structure": {"cell": {"a": 4.668, "c": 9.264}, "sites": [["Mg", "2a", 0, 0, 0], ["Sb", "4e", 0, 0, 0.3323], ["O", "4f", 0.3101, 0.3101, 0], ["O", "8j", 0.3016, 0.3016, 0.328]], "relaxed_in": "r²SCAN", "starting_structure": "a measured one from the Crystallography Open Database"}, "values": {"mean_charges_e": {"Mg": 1.77, "Sb": 3.12, "O": -1.33}, "mean_basin_volumes_Å3": {"Mg": 4.5, "Sb": 8.9, "O": 13.1}}, "ground_state": {"method": "r²SCAN", "program": "our DFT code", "energy_above_hull_meV_per_atom": 0, "magnetic_order": "none"}, "run_times": {"this_property": ["Our DFT code, r²SCAN single point with Bader charges (18 atoms, 192 k-points): 11 s on 4 vCPUs (AMD EPYC)."]}}